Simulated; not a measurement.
{"material": "amorphous Co₄₉Fe₃₃Nb₁₈", "nominal_atomic_percent": {"Co": 49.0, "Fe": 33.0, "Nb": 18.0}, "how_its_cells_were_made": "The learned potential PET-OMat-S 1.0 cooled 4 melts of about 100 atoms (starting temperature 1700 to 1900 K) at 14 to 120 K/ps, with its pressure corrected to DFT's, to 45% of their starting temperature, and then to 300 K in a few ps. VASP, in r²SCAN at one k-point, with collinear spin from a ferromagnetic start, then relaxed each glass's atoms and volume at 0 K. So fast a quench leaves more disorder than a real glass has, and the composition may really crystallise or unmix.", "cell": "Number 4 of 4. One cell's values scatter about the glass's.", "atoms_in_the_cell": {"Co": 50, "Fe": 34, "Nb": 18}, "structure": {"method": "A learned potential's quench, relaxed in r²SCAN by VASP.", "cubic_cell_side_angstrom": 10.843, "positions_angstrom": {"Co": [[7.07, 4.16, 6.36], [10.5, 1.87, 3.76], [1.36, 0.65, 4.99], [7.56, 10.19, 6.59], [9.25, 8.78, 0.93], [4.05, 3.95, 10.56], [7.49, 4.24, 8.72], [2.24, 2.17, 0.12], [4.54, 1.49, 9.89], [1.01, 7.03, 3.47], [3.21, 3.74, 6.55], [4.62, 7.6, 6.95], [0.55, 10.58, 7.19], [10.82, 4.38, 0.6], [3.48, 8.43, 8.81], [1.11, 0.05, 0.56], [5.4, 7.53, 1.18], [3.02, 7.51, 5.2], [1.38, 6.31, 1.24], [7.06, 7.97, 7.22], [3.41, 0.18, 1.36], [1.43, 3.03, 5.01], [9.92, 4.53, 9.08], [2.78, 3.01, 8.8], [3.04, 5.87, 3.03], [8.42, 8.2, 5.3], [3.42, 1.74, 5.11], [7.11, 5.72, 2.35], [5.22, 3.62, 8.22], [9.44, 0.22, 10.7], [9.6, 8.7, 7.34], [0.67, 8.59, 1.45], [7.34, 10.47, 4.09], [9.3, 3.64, 5.05], [9.66, 6.38, 2.03], [6.19, 5.92, 7.73], [3.75, 3.65, 3.77], [5.26, 9.61, 2.37], [1.23, 9.13, 4.97], [6.44, 3.32, 1.81], [3.38, 10.58, 3.84], [5.56, 0.5, 5.86], [5.33, 2.9, 5.72], [2.12, 6.27, 7.24], [1.73, 7.25, 9.7], [2.1, 1.93, 2.87], [5.76, 0.93, 1.03], [5.05, 9.79, 10.65], [1.91, 1.7, 7.04], [5.14, 6.93, 3.51]], "Fe": [[1.52, 8.47, 7.35], [7.78, 1.66, 5.7], [4.14, 2.51, 1.56], [7.03, 0.48, 9.83], [1.01, 10.48, 2.89], [8.18, 1.73, 3.37], [7.28, 10.04, 1.1], [8.13, 6.49, 9.0], [10.49, 1.79, 6.23], [8.69, 2.33, 9.7], [2.79, 8.91, 0.26], [9.44, 10.66, 2.28], [1.51, 4.83, 9.77], [8.91, 5.94, 4.22], [6.76, 1.85, 7.88], [6.65, 4.04, 4.06], [6.76, 6.46, 5.25], [2.37, 4.17, 1.45], [10.7, 6.69, 8.14], [4.66, 5.37, 5.73], [10.08, 8.46, 3.39], [2.18, 5.31, 5.1], [7.61, 7.18, 0.42], [4.22, 1.59, 7.49], [8.88, 3.9, 2.69], [9.01, 3.05, 7.44], [5.69, 7.65, 9.52], [4.86, 5.02, 1.92], [3.5, 6.38, 0.32], [5.97, 5.41, 10.39], [8.0, 1.73, 1.06], [6.33, 2.86, 10.33], [8.77, 5.72, 6.82], [9.13, 0.45, 7.97]], "Nb": [[0.5, 4.51, 3.24], [5.44, 10.06, 8.11], [8.36, 4.53, 0.31], [8.1, 9.07, 9.38], [0.55, 4.21, 7.09], [7.51, 8.13, 2.94], [3.84, 5.66, 8.61], [0.16, 9.49, 9.49], [0.32, 1.92, 9.13], [3.04, 8.38, 2.74], [2.63, 0.06, 9.2], [9.75, 10.44, 5.08], [3.18, 10.14, 6.36], [5.5, 1.26, 3.49], [10.23, 6.81, 10.51], [10.65, 2.11, 1.31], [5.53, 8.97, 5.02], [0.03, 6.97, 5.67]]}}, "density": {"method": "The volume that VASP's r²SCAN gave after the learned potential's quench.", "known_error": "Against 31 measured amorphous metals it was 3% high on average, and its root-mean-square error in a change was 9%.", "g_per_cm3": 8.49}}